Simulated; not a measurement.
{"formula": "La3SnO", "space_group": "Imm2", "property": "orbital make-up of the electronic states", "method": {"name": "r²SCAN+rVV10, with Löwdin's projections of the states", "program": "our DFT code", "known_error": "In our tests on 61 crystals, our DFT code and VASP agreed within 0.05 eV on a centre and 1 point on a share nine times in ten, but another choice of orbitals often changes a share by 10 to 60% of itself, and typically moves a centre by 0.1 eV, or by 0.3 for an early metal's d and 0.7 for a metal's p."}, "notes": ["Our DFT code projects the states on free atoms' orbitals, made orthogonal by Löwdin's method, and our own script averages over energy, so counts and shares are approximate.", "A shell's centre is the mean energy of the middle 80% of its filled states, over all its element's atoms, and its marks are the means around their 10% and 90% points. Its count includes its share of the bonds, so a formally empty shell has one too.", "What a shell has below the lowest energy that is counted, as in the 2s bands of N, O and F, is left out, so its count can be short.", "Energies are from the Fermi level, and states are counted down to −12 eV, or −17 for Sn 5s. A shell may have gaps between its marks, so its centre is a mean and needn't be a level. Weight in a distant band can pull a mark far out, and the centre too.", "Densities of states are of both spins, and are converged to about 5%, except beside narrow peaks and in dips. Those at the Fermi level are averaged over about 0.1 eV, so beside a steep edge they take in its tail.", "The rest of the states lies in shells that aren't named, such as most elements' outer s, or in no orbital, as between the atoms. Most metals' empty p shells aren't projected on, so their neighbours' counts and shares take in part of that weight.", "The d shell of La is wide enough to take in part of the neighbours' states, so its weight in the filled states and at the Fermi level can be too high.", "The f shell of La is empty in the free atom, so its count is mixed in from other states, and its weight in the filled states and at the Fermi level depends much on the projection.", "These states are calculated without spin–orbit coupling, which would split Sn 5p."], "caution": "The crystal's structure or ground state is in some doubt; see the notes after the results.", "values": {"filled_shells": {"La 5d": {"electrons_per_atom": 1.9, "centre_eV": -1.91, "lower_mark_eV": -5.9, "upper_mark_eV": -0.2}, "La 4f": {"electrons_per_atom": 0.2, "centre_eV": -2.05, "lower_mark_eV": -5.4, "upper_mark_eV": -0.2}, "Sn 5s": {"electrons_per_atom": 1.4, "centre_eV": -7.08, "lower_mark_eV": -7.4, "upper_mark_eV": -6.2}, "Sn 5p": {"electrons_per_atom": 2.9, "centre_eV": -1.75, "lower_mark_eV": -2.6, "upper_mark_eV": -0.8}, "O 2p": {"electrons_per_atom": 4.7, "centre_eV": -5.17, "lower_mark_eV": -5.7, "upper_mark_eV": -4.6}}, "states_at_the_fermi_level_per_eV_per_atom": 0.82, "mean_states_per_eV_per_atom_in_ranges_from_the_fermi_level": {"−1.5 to 0 eV": 0.6, "−0.3 to 0 eV": 0.71, "0 to 0.3 eV": 0.76, "0 to 1.5 eV": 1.02}, "shares_at_the_fermi_level_percent": {"La 5d": 73, "La 4f": 9, "Sn 5p": 8, "O 2p": 1, "the rest": 9}, "states_at_the_fermi_level_per_eV_per_atom_of_its_element": {"La 5d": 1.0, "La 4f": 0.12, "Sn 5s": 0.015, "Sn 5p": 0.31, "O 2p": 0.053}}, "structure": {"cell": {"a": 4.325, "b": 5.219, "c": 12.352}, "sites": [["La", "2a", 0, 0, 0], ["La", "2a", 0, 0, 0.4246], ["La", "2b", 0, 0.5, 0.2048], ["Sn", "2b", 0, 0.5, 0.7055], ["O", "2b", 0, 0.5, 0.0114]], "relaxed_in": "r²SCAN+rVV10", "starting_structure": "a calculated one from the Alexandria database"}, "ground_state": {"method": "r²SCAN+rVV10", "program": "our DFT code", "energy_above_hull_meV_per_atom": 86, "magnetic_order": "ferromagnetic", "kind_of_order_is_decided_in_this_method": false}, "notes_on_the_results": {"notes": ["Within 1.5 eV of the Fermi level the density of states, per eV and atom and averaged over about 0.1 eV, is highest (2.01) at the upper end of that range. Within 1.5 eV of the Fermi level it is lowest (0.43) at −1.15 eV.", "The remaining notes are on the crystal's structure and ground state.", "The crystal lies 86 meV per atom above another structure of this formula, one from Alexandria in space group Pm-3m.", "DFT often gives a metal weak moments that the real one lacks, so this one's may not be real."]}, "run_times": {"this_property": ["Our DFT code, r²SCAN+rVV10 single point with density of states, 2 runs (5 atoms, 16×16×16 k-mesh for the density of states, spin-polarised): 88 s (9×9×9 k-mesh) and 3.0 min (13×13×13 k-mesh) on 16 vCPUs (AMD EPYC)."]}}